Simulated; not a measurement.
{"material": "amorphous SiO₂/largely crystalline HfO₂ with an oxide layer of 75% P and 25% Zr", "family": "dipole layers between amorphous silica and largely crystalline hafnia", "design": {"dopant": "Zr", "codopant": "P", "share": 75}, "added_cations_1e14_per_cm2": {"P": 5.44, "Zr": 1.81}, "method": "Learned potentials made this structure. NEP89 quenched the two films, and PET-MAD relaxed them, and then, with every mass set to 25 u, melted the middle of the stack at 5000 K, held it at 3200 K for 4.5 ps, cooled it to 1400 K in 9 ps and then to 100 K, and relaxed it. r²SCAN at 500 eV (PAW, Γ point, dipole correction) then relaxed it for up to 12 steps, towards 0.12 eV/Å. Atoms tagged 0 stayed where the potentials put them, and those tagged 2 moved as one body. The undoped stacks' and crystalline oxides' values were calculated beforehand in the DFT code, with the same PAW files. A threshold shift is the vacuum step of a blank, which is the same stack with a layer of HfO₂, less this stack's. In trials with P alone, no chain of bonds joined the silica to the hafnia in 3 of 16 cells. The shift of such a cell is that of two separate faces with the oxide between them, and not of a bonded gate stack.", "check_against_measurements": "This method missed its check: for six elements, differences between mean shifts were 0.32 V off, where 0.25 was allowed and predicting no change gives 0.44. That supports a large change's direction, and not its size. The other quantities are unchecked. No measured shift was compared for P. No measured shift was compared for Zr.", "limits": "There is no silicon channel, gate metal or fixed charge, and the layer was put at the interface by hand. The potentials have no explicit long-range electrostatics. PET-MAD's energies favour large dipoles more than r²SCAN's do, so it probably exaggerates differences between layers. The slab's free faces can set its gap. The melt's height is fixed by an assumed volume for each oxide, which the added thickness mostly repeats.", "note": "This is one small glass. Its step scatters from glass to glass by 0.6 to 1.2 V, depending on the layer, so only the mean of many is a prediction. A state's shares are as the DFT code divides it among the atoms, and another division would give other shares.", "zero_of_the_shifts": "The blank only adds HfO₂ to HfO₂, which should shift nothing, yet its vacuum step lies 0.26 ± 0.05 V from that of the stack with no layer, for an unknown cause. So the zero of these shifts is unsure by about that much, and those from the blank were mostly more negative than the measured ones.", "threshold_shift_of_all_cells_V": {"mean": -0.471, "standard_error": 0.108, "cells": 128, "mean_from_the_stack_with_no_layer": -0.206}, "r2SCAN": {"vacuum_step_hafnia_less_silica_eV": -1.13, "slab_gap_eV": 3.884, "highest_filled_state_shares": {"Si": 0.01, "O": 0.94, "Hf": 0.0, "P": 0.05, "Zr": 0.0}, "lowest_empty_state_shares": {"Si": 0.0, "O": 0.4, "Hf": 0.6, "P": 0.0, "Zr": 0.0}, "threshold_shift_V": -0.475, "largest_force_left_eV_per_angstrom": 0.117, "dopants": {"P": {"effective_coordination_number": 3.91, "oxygen_bond_angstrom": 1.538, "share_of_its_oxygens_on_Si": 0.22, "share_of_its_oxygens_on_Hf": 0.39}, "Zr": {"effective_coordination_number": 5.08, "oxygen_bond_angstrom": 2.066, "share_of_its_oxygens_on_Si": 0.09, "share_of_its_oxygens_on_Hf": 0.36}}, "Si_O_Si_bridges": 43, "oxygens_on_one_Si": 9, "O_O_bonds": 0}, "structure_from_the_learned_potentials": {"cell_angstrom": [10.5, 10.5, 30.0], "elements": "Si Si O O Si O O Si O Si Si Si O O O O Si Si O O O O Si O O O O O Si O Si O O O O O Si O Si O Si O O O O O O O O O Si O Si Si Si Si O Si O O O O O Si Si O O O O O O Si O Hf O Hf O O O O O O O O O Hf O Hf Hf O O O O O O Hf Hf O Hf Hf O O O O O O Hf Hf O Hf Hf Hf O O Hf O Hf O O Hf O Hf O O Hf Hf O Hf O O O O O O Hf O O O O Hf O Hf O O P O O O O O P P P O O O O O O O Zr O Zr O O O P P O O O", "tags": "011000010001101000101101010110100101011010111000000101110001111011010101222121111121211212211212111121122221112122212222222212112221112211221111111111111111111111111111111", "positions_angstrom": [[4.136, 7.156, 6.244], [7.197, 9.726, 11.885], [7.587, 2.228, 10.694], [8.192, 3.64, 8.562], [0.783, 10.255, 5.896], [3.46, 0.611, 8.928], [5.888, 6.121, 8.462], [4.531, 4.988, 9.995], [10.328, 5.417, 7.84], [1.398, 2.364, 6.389], [1.23, 7.497, 5.815], [7.413, 5.526, 11.419], [8.286, 9.416, 10.765], [1.045, 3.868, 5.965], [2.603, 1.669, 11.275], [9.166, 0.664, 8.761], [3.33, 0.616, 7.32], [4.938, 7.411, 8.859], [5.976, 4.914, 10.915], [4.761, 0.127, 6.781], [6.547, 1.821, 13.097], [8.015, 5.592, 12.957], [5.347, 4.935, 7.44], [3.568, 8.854, 15.902], [4.253, 4.158, 8.349], [2.226, 7.374, 12.128], [7.31, 9.97, 6.996], [1.075, 6.41, 9.964], [8.889, 7.936, 10.547], [4.71, 5.647, 6.124], [8.641, 3.252, 10.047], [0.608, 2.029, 7.77], [0.932, 1.259, 5.26], [1.004, 0.319, 9.808], [3.703, 7.352, 7.802], [3.331, 4.291, 10.838], [5.804, 9.42, 7.065], [4.99, 2.436, 11.01], [9.515, 5.03, 13.416], [8.168, 1.87, 6.615], [0.03, 1.412, 9.143], [9.794, 10.191, 6.492], [5.322, 6.543, 17.42], [6.081, 0.126, 11.206], [2.911, 9.283, 13.493], [0.265, 6.257, 5.371], [1.03, 7.616, 7.444], [5.348, 8.243, 5.997], [2.071, 10.156, 6.914], [5.714, 8.797, 8.568], [7.937, 3.423, 6.988], [10.132, 2.623, 10.132], [8.584, 0.428, 7.239], [2.551, 0.423, 10.262], [3.58, 2.911, 11.665], [0.828, 6.71, 11.551], [6.418, 3.913, 6.812], [10.377, 4.962, 6.278], [2.784, 7.264, 5.387], [4.227, 6.626, 10.1], [10.11, 7.792, 11.597], [8.636, 4.676, 10.774], [9.229, 3.277, 15.971], [0.256, 6.779, 8.609], [6.314, 1.736, 11.54], [7.552, 7.053, 10.862], [2.973, 2.084, 6.691], [9.444, 7.644, 9.064], [0.846, 8.879, 5.044], [0.276, 5.48, 12.443], [8.918, 4.305, 6.033], [9.738, 4.785, 16.367], [3.519, 0.398, 24.892], [10.139, 7.396, 23.428], [6.005, 2.146, 23.128], [8.27, 5.608, 20.898], [6.003, 5.645, 23.135], [4.485, 7.189, 21.06], [8.374, 5.58, 16.915], [4.862, 1.671, 20.132], [6.5, 5.55, 19.812], [7.662, 7.539, 18.449], [0.754, 9.144, 23.136], [9.844, 7.516, 17.274], [0.752, 5.647, 23.141], [0.176, 7.463, 19.234], [9.54, 5.558, 19.393], [2.226, 2.147, 24.52], [5.827, 0.407, 18.724], [8.768, 3.895, 24.897], [8.728, 2.151, 22.932], [7.302, 7.435, 21.213], [9.6, 0.382, 21.278], [3.481, 2.153, 22.936], [6.672, 9.682, 20.143], [10.139, 3.896, 23.425], [3.067, 2.243, 20.886], [1.551, 8.81, 19.421], [0.564, 4.157, 19.437], [8.799, 2.222, 20.737], [6.004, 9.145, 23.133], [0.415, 4.633, 17.43], [9.879, 3.936, 21.281], [3.48, 9.144, 22.939], [3.517, 3.895, 24.894], [8.726, 5.645, 22.94], [2.225, 5.645, 24.525], [0.694, 0.075, 19.554], [5.649, 2.154, 15.489], [8.464, 9.094, 20.884], [2.225, 9.144, 24.523], [6.853, 0.762, 14.787], [8.768, 0.398, 24.887], [8.766, 7.396, 24.898], [7.474, 9.144, 24.521], [9.846, 7.461, 21.182], [10.142, 0.396, 23.42], [6.326, 3.894, 24.946], [3.476, 5.645, 22.938], [7.476, 2.147, 24.517], [3.516, 7.395, 24.893], [4.892, 0.396, 23.422], [6.329, 0.398, 24.946], [1.076, 3.894, 24.952], [3.268, 5.582, 20.737], [7.474, 5.644, 24.523], [9.569, 9.32, 19.266], [5.963, 3.529, 19.779], [1.079, 0.397, 24.946], [1.076, 7.398, 24.956], [6.326, 7.396, 24.949], [10.261, 2.222, 19.386], [5.07, 8.946, 18.392], [1.966, 0.667, 20.938], [4.888, 3.895, 23.421], [8.728, 9.142, 22.938], [4.579, 3.974, 21.265], [2.001, 3.941, 21.004], [0.754, 2.148, 23.133], [4.889, 7.394, 23.422], [2.426, 2.639, 18.931], [5.932, 7.527, 19.698], [7.418, 3.71, 21.132], [1.601, 6.058, 19.723], [3.307, 8.513, 12.162], [1.553, 0.601, 17.797], [2.472, 2.575, 16.528], [3.3, 0.756, 14.849], [3.592, 3.213, 13.222], [3.978, 5.05, 18.833], [9.746, 2.46, 14.706], [4.809, 5.074, 17.49], [2.638, 1.67, 17.72], [8.785, 1.26, 14.746], [5.868, 3.984, 17.77], [2.921, 9.492, 10.99], [9.983, 5.497, 14.901], [7.269, 1.867, 19.327], [6.54, 10.371, 16.809], [0.676, 2.185, 14.63], [5.61, 8.55, 16.52], [9.304, 3.401, 13.471], [3.888, 2.819, 15.137], [7.521, 7.766, 16.02], [4.724, 8.145, 12.183], [4.107, 4.708, 16.191], [3.737, 9.837, 14.748], [8.366, 7.136, 17.14], [4.039, 1.045, 17.775], [5.286, 9.735, 14.558], [7.522, 9.694, 13.387]]}, "structure_after_r2SCAN": {"cell_angstrom": [10.5, 10.5, 30.0], "elements": "Si Si O O Si O O Si O Si Si Si O O O O Si Si O O O O Si O O O O O Si O Si O O O O O Si O Si O Si O O O O O O O O O Si O Si Si Si Si O Si O O O O O Si Si O O O O O O Si O Hf O Hf O O O O O O O O O Hf O Hf Hf O O O O O O Hf Hf O Hf Hf O O O O O O Hf Hf O Hf Hf Hf O O Hf O Hf O O Hf O Hf O O Hf Hf O Hf O O O O O O Hf O O O O Hf O Hf O O P O O O O O P P P O O O O O O O Zr O Zr O O O P P O O O", "tags": "011000010001101000101101010110100101011010111000000101110001111011010101222121111121211212211212111121122221112122212222222212112221112211221111111111111111111111111111111", "positions_angstrom": [[4.136, 7.156, 6.244], [7.157, 9.828, 11.903], [7.549, 2.271, 10.727], [8.192, 3.64, 8.562], [0.783, 10.255, 5.896], [3.46, 0.611, 8.928], [5.888, 6.121, 8.462], [4.484, 4.997, 9.987], [10.328, 5.417, 7.84], [1.398, 2.364, 6.389], [1.23, 7.497, 5.815], [7.348, 5.57, 11.363], [8.216, 9.436, 10.782], [1.045, 3.868, 5.965], [2.579, 1.668, 11.267], [9.166, 0.664, 8.761], [3.33, 0.616, 7.32], [4.938, 7.411, 8.859], [5.922, 4.923, 10.899], [4.761, 0.127, 6.781], [6.371, 1.923, 13.097], [7.904, 5.713, 12.902], [5.347, 4.935, 7.44], [3.301, 9.004, 15.84], [4.253, 4.158, 8.349], [2.112, 7.429, 12.157], [7.31, 9.97, 6.996], [1.036, 6.418, 9.986], [8.822, 7.966, 10.498], [4.71, 5.647, 6.124], [8.613, 3.272, 10.061], [0.608, 2.029, 7.77], [0.932, 1.259, 5.26], [0.987, 0.332, 9.794], [3.703, 7.352, 7.802], [3.25, 4.326, 10.799], [5.804, 9.42, 7.065], [4.925, 2.504, 10.953], [9.376, 5.148, 13.413], [8.168, 1.87, 6.615], [0.015, 1.432, 9.146], [9.794, 10.191, 6.492], [4.899, 6.741, 17.38], [6.034, 0.198, 11.192], [2.757, 9.435, 13.407], [0.265, 6.257, 5.371], [1.03, 7.616, 7.444], [5.348, 8.243, 5.997], [2.071, 10.156, 6.914], [5.714, 8.797, 8.568], [7.937, 3.423, 6.988], [10.104, 2.638, 10.137], [8.584, 0.428, 7.239], [2.53, 0.427, 10.248], [3.512, 2.949, 11.632], [0.74, 6.743, 11.561], [6.418, 3.913, 6.812], [10.377, 4.962, 6.278], [2.784, 7.264, 5.387], [4.214, 6.646, 10.098], [10.019, 7.813, 11.573], [8.591, 4.705, 10.772], [9.114, 3.459, 16.002], [0.256, 6.779, 8.609], [6.233, 1.811, 11.532], [7.488, 7.063, 10.733], [2.973, 2.084, 6.691], [9.446, 7.674, 9.037], [0.846, 8.879, 5.044], [0.181, 5.529, 12.467], [8.918, 4.305, 6.033], [9.485, 5.014, 16.356], [3.04, 0.663, 24.885], [9.659, 7.66, 23.421], [5.526, 2.411, 23.121], [7.833, 5.85, 20.887], [5.523, 5.91, 23.128], [4.042, 7.435, 21.046], [8.073, 5.777, 16.834], [4.418, 1.889, 20.124], [6.065, 5.797, 19.813], [7.204, 7.734, 18.345], [0.274, 9.409, 23.129], [9.452, 7.766, 17.259], [0.272, 5.911, 23.134], [-0.232, 7.73, 19.224], [9.106, 5.818, 19.38], [1.746, 2.411, 24.513], [5.415, 0.629, 18.704], [8.288, 4.159, 24.89], [8.249, 2.416, 22.926], [6.883, 7.684, 21.186], [9.15, 0.647, 21.259], [3.002, 2.418, 22.929], [6.253, 9.911, 20.128], [9.659, 4.161, 23.418], [2.628, 2.471, 20.864], [1.133, 9.09, 19.365], [0.141, 4.422, 19.459], [8.355, 2.478, 20.716], [5.524, 9.41, 23.126], [0.113, 4.96, 17.475], [9.427, 4.201, 21.274], [3.0, 9.409, 22.932], [3.037, 4.16, 24.888], [8.246, 5.91, 22.933], [1.745, 5.909, 24.518], [0.251, 0.341, 19.499], [5.403, 2.321, 15.481], [8.038, 9.352, 20.878], [1.745, 9.409, 24.516], [6.606, 0.904, 14.815], [8.288, 0.663, 24.88], [8.286, 7.66, 24.891], [6.994, 9.409, 24.514], [9.417, 7.728, 21.171], [9.662, 0.661, 23.413], [5.847, 4.159, 24.939], [2.997, 5.91, 22.931], [6.996, 2.411, 24.51], [3.037, 7.66, 24.886], [4.412, 0.661, 23.415], [5.849, 0.662, 24.939], [0.597, 4.159, 24.945], [2.841, 5.821, 20.74], [6.994, 5.909, 24.516], [9.133, 9.566, 19.246], [5.519, 3.768, 19.782], [0.599, 0.662, 24.939], [0.596, 7.662, 24.949], [5.846, 7.661, 24.942], [9.811, 2.5, 19.359], [4.669, 9.17, 18.376], [1.471, 0.939, 20.918], [4.408, 4.16, 23.414], [8.248, 9.407, 22.931], [4.131, 4.211, 21.263], [1.567, 4.176, 20.986], [0.274, 2.412, 23.126], [4.409, 7.658, 23.415], [2.026, 2.873, 18.896], [5.507, 7.77, 19.708], [6.972, 3.957, 21.122], [1.183, 6.33, 19.763], [3.201, 8.556, 12.165], [1.143, 0.859, 17.754], [2.117, 2.796, 16.469], [3.051, 0.896, 14.816], [3.492, 3.282, 13.183], [3.587, 5.236, 18.818], [9.537, 2.586, 14.745], [4.426, 5.27, 17.477], [2.242, 1.914, 17.681], [8.508, 1.454, 14.86], [5.516, 4.216, 17.771], [2.881, 9.477, 10.935], [9.787, 5.682, 14.888], [6.83, 2.1, 19.335], [6.214, 10.555, 16.839], [0.432, 2.19, 14.596], [5.304, 8.711, 16.544], [9.124, 3.531, 13.51], [3.631, 2.953, 15.135], [7.184, 7.939, 15.925], [4.599, 8.143, 12.261], [3.762, 4.859, 16.174], [3.514, 9.989, 14.698], [7.997, 7.332, 17.083], [3.648, 1.286, 17.724], [5.062, 9.895, 14.532], [7.409, 9.829, 13.416]]}, "run_times": ["melt and quench of 2 cells with the learned potential PET-MAD, 64 runs (171 atoms): 2,041 to 5,690 s each on 4 vCPUs (AMD EPYC, Intel Xeon).", "r²SCAN relaxation, 128 runs (171 atoms): 149 to 889 s each on 16 vCPUs (AMD EPYC, Intel Xeon).", "HSE06 single point, 4 runs (171 atoms): 454 to 640 s each on 16 vCPUs (AMD EPYC, Intel Xeon)."]}